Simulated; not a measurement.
{"formula": "CaSnF6", "space_group": "Fm-3m", "property": "Mössbauer parameters", "of": {"nucleus": "119Sn"}, "method": {"name": "r²SCAN", "program": "dft", "known_error": "In our tests its isomer shifts missed 27 measured ones by 0.12 mm/s on average, and its splittings were typically a quarter off, and too large for tin(II)."}, "notes": ["The parameters are for atoms at rest.", "The isomer shift is against CaSnO₃ or SnO₂, from the density at the nucleus by a straight line that is fitted to measured shifts. How well it ranks similar crystals hasn't been tested.", "The values leave out spin–orbit coupling.", "The remaining notes are on the crystal's structure and ground state.", "The gap of a halide in r²SCAN is typically 25 to 35% too narrow, by our tests."], "structure": {"cell": {"a": 8.427}, "sites": [["Ca", "4a", 0, 0, 0], ["Sn", "4b", 0.5, 0.5, 0.5], ["F", "24e", 0.2664, 0, 0]], "relaxed_in": "r²SCAN", "starting_structure": "a calculated one from the Materials Project"}, "values": {"sites": {"Sn": {"isomer_shift_mm_per_s": -0.4, "quadrupole_splitting_mm_per_s": 0}}}, "ground_state": {"method": "r²SCAN", "program": "dft", "energy_above_hull_meV_per_atom": 0, "magnetic_order": "none"}, "notes_on_the_results": {"notes": ["By Löwdin's projections, Sn's valence shell holds 0.69 s and 1.17 p electrons. These counts move charge from anions to cations, so they compare only between sites with like neighbours, and to about 0.03 electron. In a few test crystals an s electron was worth about +3.6 mm/s of shift, and a p electron −0.4."]}, "run_times": {"this_property": ["r²SCAN single point with electric field gradients (8 atoms, 7×7×7 k-mesh): 2 s on 4 vCPUs (AMD EPYC).", "r²SCAN single point (8 atoms, 7×7×7 k-mesh): 3 s on 4 vCPUs (AMD EPYC).", "Together these used 20 vCPU-seconds."]}}